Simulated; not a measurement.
{"formula": "BaUBr6", "space_group": "Cc", "property": "Bader charges", "method": {"name": "r²SCAN+rVV10, with Bader's analysis of the density", "program": "our DFT code", "known_error": "In our tests on over 100 crystals, our DFT code's and VASP's mean charges of an element differed by 0.01 e in the median, and by about 0.3 e at most, in perchlorates, where our DFT code's match a calculation with all the electrons."}, "notes": ["Sites are numbered by element in the order of the structure's list, and are given only where an element's atoms differ by 0.05 e or more.", "A Bader charge is not an oxidation state: in a salt it's usually smaller, and in an alloy it also counts how the atoms share the space.", "Our own script averages the atoms' charges, and gives any maximum of the density on a bond between two like atoms of a non-metal or metalloid to those atoms.", "The values leave out spin–orbit coupling.", "The remaining notes are on the crystal's structure and ground state.", "A partly filled 5f shell has several states in r²SCAN, and a calculation can end in one that is up to 0.1 eV per atom above the lowest, with another gap and another ranking of the magnetic orders.", "The ground state's moments on uranium are the spins alone, without the orbital moments that spin–orbit coupling brings. The real moments on uranium, and their order, may be quite different, or they may vanish.", "r²SCAN puts the filled 5f levels of uranium too high and the empty ones too low, so the real gap may be much wider than r²SCAN's, as it was by 1.5 to 2 eV in our tests of three dioxides.", "r²SCAN+rVV10 can choose the wrong magnetic order, or give one to a crystal that really has none."], "caution": "The crystal's structure or ground state is in some doubt; see the notes after the results.", "values": {"mean_charges_e": {"Ba": 1.58, "U": 2.22, "Br": -0.63}, "charges_of_unlike_sites_e": {"Br1": -0.62, "Br2": -0.63, "Br3": -0.64, "Br4": -0.69, "Br5": -0.61, "Br6": -0.6}, "mean_basin_volumes_Å3": {"Ba": 28.5, "U": 20.1, "Br": 40.0}}, "structure": {"cell": {"a": 7.825, "b": 12.887, "c": 12.254, "beta": 101.87}, "sites": [["Ba", "4a", 0, 0.0778, 0], ["U", "4a", 0.0288, 0.4178, 0.0857], ["Br", "4a", 0.0821, 0.4127, 0.457], ["Br", "4a", 0.1857, 0.2937, 0.9469], ["Br", "4a", 0.2038, 0.1236, 0.4487], ["Br", "4a", 0.3748, 0.448, 0.215], ["Br", "4a", 0.3551, 0.0559, 0.1944], ["Br", "4a", 0.459, 0.256, 0.6981]], "relaxed_in": "r²SCAN+rVV10", "starting_structure": "a guess, made by putting other elements into another crystal's structure, and relaxing or resizing it with learned potentials"}, "ground_state": {"method": "r²SCAN+rVV10", "program": "our DFT code", "energy_above_hull_meV_per_atom": 49, "magnetic_order": "antiferromagnetic", "kind_of_order_is_decided_in_this_method": false}, "notes_on_the_results": {"notes": ["The basins leave out 5% of the cell, where the density is under 0.001 electrons per bohr³.", "The remaining notes are on the crystal's structure and ground state.", "The crystal's relaxation moved far from the starting structure.", "The crystal's strongest bonds, judged by their lengths, formed layers before its relaxation, and now form a three-dimensional network."]}, "run_times": {"this_property": ["Our DFT code, r²SCAN+rVV10 single point with Bader charges, with its SCF unconverged (32 atoms, 42 k-points, spin-polarised): 29 min on 16 vCPUs (Intel Xeon).", "Our DFT code, r²SCAN+rVV10 single point with Bader charges (32 atoms, 42 k-points, spin-polarised): 14 min on 32 vCPUs (AMD EPYC).", "Together these used 15 vCPU-hours."]}}